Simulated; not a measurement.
{"formula": "Cu6InO8", "space_group": "Fm-3m", "property": "phonon-limited electrical resistivity", "method": {"name": "An attempt at harmonic phonons and their coupling to each spin's electrons by linear response in PBEsol, without spin–orbit coupling", "program": "dft", "known_error": "It leaves out magnons and disorder of the spins, and in our tests it gave 0.24 to 0.79 times the measured resistivities of seven magnets that are ordered at 300 K, and Fe's current a polarisation of 21%, against 77% measured in a film (arXiv:2412.20531)."}, "notes": ["It's in PBEsol since we don't run r²SCAN's linear response on magnets.", "The remaining notes are on the crystal's structure and ground state.", "Without a U, r²SCAN can turn an insulating oxide or halide with moments into a metal.", "r²SCAN can give a metal moments that are too large, or that the real one lacks, and can choose the wrong order."], "caution": "The crystal's structure or ground state is in some doubt; see the notes after the results.", "structure": {"cell": {"a": 9.143}, "sites": [["Cu", "24d", 0, 0.25, 0.25], ["In", "4a", 0, 0, 0], ["O", "32f", 0.1425, 0.1425, 0.1425]], "relaxed_in": "r²SCAN", "starting_structure": "a calculated one from the Materials Project"}, "values": {"resistivity_300K_microohm_cm": null}, "ground_state": {"method": "r²SCAN", "program": "dft", "energy_above_hull_meV_per_atom": 15, "magnetic_order": "ferrimagnetic"}, "notes_on_the_results": {"notes": ["No value is given. PBEsol loses its moments, so the response would be of another state than the ground state's. Either state may be the real one.", "The remaining notes are on the crystal's structure and ground state.", "In its magnetic order, a distortion strains the crystal by up to 0.2% and shifts atoms by up to 0.03 Å, which is averaged out in the structure that is given."]}, "run_times": {"this_property": ["PBEsol single point (15 atoms, 48 k-points, spin-polarised): 19 s on 4 vCPUs (AMD EPYC).", "PBEsol relaxation, 2 runs (15 atoms, spin-polarised): 26 s (8×8×8 k-mesh, 2 steps) and 27 s (200 k-points, 6 steps) on 16 vCPUs (AMD EPYC).", "Together these used 15 vCPU-minutes."]}}